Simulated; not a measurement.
{"step": "Al(C2H5)2(Cp)* → Al(C2H5)(Cp)* + C2H5*", "abbreviations": {"Cp": "cyclopentadienyl, C5H5"}, "face": "NiAl(100)", "about": "Part of a network of reactions for the thermal atomic layer deposition of NiAl on itself. The slab was cut from the crystal at rev-vdW-DF2's lattice (a = 2.881 Å), and is 8.6 Å thick, with its lowest 57% of atoms held and Al outermost. In rev-vdW-DF2 its surface energy is 26% above that of the lowest face that was tried, (110), at chemical potentials midway between those of the film's equilibria with its two neighbouring solids. In rev-vdW-DF2's tests of this slab with Cl, CO and an adatom, a finer k-mesh than the energies' moved an energy of adsorption by up to 0.02 eV (1.4%), a wider cell (where the site was the same) by 0.007 eV (0.4%), and more held layers by 0.03 eV (1.9%), where the percentages are of those energies' mean size.", "method": "Plane-wave PAW DFT in our DFT code. rev-vdW-DF2 made the structures and vibrations, from starts that learned potentials proposed, and r²SCAN+rVV10, optB88-vdW and RPBE are single points on those structures. optB88-vdW is close kin to rev-vdW-DF2, so their agreement shows little, and RPBE has no dispersion, so it binds large fragments too weakly. A star marks what is adsorbed. Each fragment is alone in its cell on a clean face, where a film that grows is crowded and rough. Energies are electronic, with no zero-point energy unless they say so. The slab is Al72Ni54, with its lowest 72 atoms held, in a cell of 1.49 nm² by 27.5 Å, with a dipole correction. Its k-mesh is 2×2 shifted for structures and 3×3 shifted for energies, which are extrapolated from a Gaussian smearing of 0.2 eV. Each energy had a search for lower electronic states. rev-vdW-DF2's also tested for a magnet, and the other methods have spin only where it found one. Wavenumbers are with the slab held still, so by the reduced mass the stretch of a bond to one of its atoms is too low, by up to about half where that atom is much the lighter. Reactants and products are each at their lowest found, and apart, from runs that aren't among those timed here. Free molecules and solids were relaxed in rev-vdW-DF2 too, in cells and meshes of their own, and each method has one cutoff for them and the slab. Atoms count as bonded within 1.22 times the sum of their covalent radii plus 0.1 Å, and hollows of different stacking aren't told apart.", "search": "The learned potential PET-MAD began 18 scans and 40 guesses with the bonds half made, and refined the lowest, which it also tried at 24 other places. Another learned potential climbed from 32 copies of the lowest tops. DFT tried 3 of the lowest paths, and a lower one may exist. Moves between sites and conformers are taken to be faster than the step. One calculator jumped between all these structures, which is the likely cause of any warning on its trajectory's energy.", "known_errors": ["Against 15 barriers of small molecules on Ru, Rh, Ir and NiAl, derived from measurements (three are those of functionals that match molecular beams, one of them RPBE), the mean absolute error was 0.41 eV (46% of the mean size) in rev-vdW-DF2, 0.50 (55%) in r²SCAN+rVV10, 0.35 (39%) in optB88-vdW and 0.16 (18%) in RPBE. On average rev-vdW-DF2 put the 7 from the gas 0.56 eV (77%) too low, the 5 splittings on the surface 0.29 eV (31%) too low and the 3 recombinations 0.28 eV (22%) too high. In rev-vdW-DF2, 29 differences between them of over 0.2 eV (0.87 on average) were 58% off, and 86% had the right sign. So rev-vdW-DF2 missed our pass mark (0.2 eV and 25%, with differences under 50% off and 85% right in sign). RPBE met it. Trends between faces are barely tested. No measured case had a halogen, a precursor or a large ligand, or was on Mo or a silicide.", "In all 26 whole reactions that were checked against tabulated enthalpies (of metal halides, carbonyls and RuO₄), all four methods put the way from the gaseous precursor to the film too far uphill, by a mean 1.6 to 1.9 eV a molecule (47% to 57% of the mean size). Their spread doesn't show this error, and how it's shared among the steps is unknown.", "A random 162 steps were searched again on PET-MAD alone, about three times as hard and from another seed. In rev-vdW-DF2 its top was over 0.1 eV lower (about 14% of a typical barrier) in 24, and that much higher in 11. Only 10 of the lower ones were converged saddles that lead to the products, and those were at most 0.5 eV lower.", "As a test of the program alone, VASP made r²SCAN+rVV10 single points on the same structures for 1099 steps of smaller fragments without spin. Its barriers differed from our DFT code's by a mean 0.004 eV (0.6% of their mean size), and by at most 0.03."], "outcome": "The top is a saddle that was converged on DFT's forces, with a negative curvature along its mode. DFT relaxations from its two sides gave the structures before and after it. Those could stop at 0.05 eV/Å, so either may be a shelf and no true minimum.", "top_above_the_reactants_eV": {"rev-vdW-DF2": 0.43, "r²SCAN+rVV10": 0.44, "optB88-vdW": 0.42, "RPBE": 0.44, "range": "0.02 eV, 5% of their mean size (0.02 eV without RPBE)"}, "top_above_the_free_molecule_eV": {"rev-vdW-DF2": -2.47, "r²SCAN+rVV10": -2.6, "optB88-vdW": -2.56, "RPBE": -0.68, "range": "1.92 eV, 92% of their mean size (0.13 eV without RPBE)", "signs": "agree"}, "reaction_energy_eV": {"rev-vdW-DF2": -0.33, "r²SCAN+rVV10": -0.19, "optB88-vdW": -0.37, "RPBE": -0.51, "range": "0.32 eV, 91% of their mean size (0.18 eV without RPBE)", "signs": "agree"}, "rates": {"about": "By transition-state theory, at kT/h over the highest in free energy of the top and the two sides, with no tunnelling, diffusion or count of equivalent paths. Where two fragments meet, a constant is per site, and is to be multiplied by both coverages. The adsorbate's atoms vibrate harmonically on a rigid slab, with imaginary modes and those under 50 cm⁻¹ raised to that, which understates the entropy of what is loosely bound.", "°C": [200, 300, 400], "forward": {"rev-vdW-DF2_zero_point_change_to_the_top_eV": -0.05, "rev-vdW-DF2_prefactor_over_the_top_at_300_°C_per_s": "4.8e+12", "log10_rate_constant_per_s": {"rev-vdW-DF2": [8.6, 9.3, 9.9], "r²SCAN+rVV10": [8.4, 9.2, 9.8], "optB88-vdW": [8.6, 9.3, 9.9], "RPBE": [8.5, 9.2, 9.8], "range": [0.2, 0.1, 0.1], "range_without_RPBE": [0.2, 0.1, 0.1]}}, "backward": {"rev-vdW-DF2_zero_point_change_to_the_top_eV": -0.03, "rev-vdW-DF2_prefactor_over_the_top_at_300_°C_per_s": "1.0e+12", "log10_rate_constant_per_s": {"rev-vdW-DF2": [4.2, 5.6, 6.6], "r²SCAN+rVV10": [5.6, 6.7, 7.5], "optB88-vdW": [3.8, 5.3, 6.3], "RPBE": [2.2, 3.9, 5.1], "range": [3.4, 2.8, 2.4], "range_without_RPBE": [1.8, 1.4, 1.2]}}, "from_the_gas": {"about": "Of an ideal gas that is trapped at every collision, and then either leaves or takes this step, on 15 sites a nm².", "collisions_per_site_and_s_at_10_Pa": [6600.0, 6000.0, 5500.0], "log10_chance_per_collision": {"rev-vdW-DF2": [0.0, 0.0, 0.0], "r²SCAN+rVV10": [0.0, 0.0, 0.0], "optB88-vdW": [0.0, 0.0, 0.0], "RPBE": [-0.1, -1.0, -1.9], "range": [0.1, 1.0, 1.9], "range_without_RPBE": [0.0, 0.0, 0.0]}}}, "in_rev-vdW-DF2": {"apart": {"Al(C2H5)2(Cp)*": "Al to 2 Al; C to 1 Al (×5)", "Al(C2H5)(Cp)*": "Al to 2 Al; C to 1 Al (×4)", "C2H5*": "C to 1 Al"}, "along_the_path": {"before": {"eV_against_the_top_on_the_structures_mesh": -0.42, "parting_Al1–C9_Å": 2.5, "bonded": "Al to 2 Al; C to 1 Al (×5)"}, "top": {"eV_against_the_top_on_the_structures_mesh": 0.0, "parting_Al1–C9_Å": 3.6, "bonded": "Al to 1 Al; C to 2 Al; C to 1 Al (×4)"}, "after": {"eV_against_the_top_on_the_structures_mesh": -0.81, "parting_Al1–C9_Å": 4.46, "bonded": "Al to 2 Al; C to 1 Al (×5)"}}, "at_the_top": {"bonds_to_the_slab_Å": {"Al1–Al(s)": [2.61], "C9–Al(s)": [2.22, 2.3], "C16–Al(s)": [2.05], "C18–Al(s)": [2.04], "C22–Al(s)": [2.04], "C24–Al(s)": [2.04]}, "own_bonds_Å": {"Al1–C2": 1.99, "C2–C5": 1.53, "C9–C12": 1.53, "C16–C18": 1.57, "Al1–C20": 2.01, "C18–C20": 1.54, "C20–C22": 1.54, "C16–C24": 1.56, "C22–C24": 1.56}, "bader_charge_e": "not given, as its basins were doubtful", "work_function_eV": {"clean": 4.24, "with_it": 4.07}, "largest_move_of_a_slab_atom_Å": 0.16, "wavenumbers_cm-1": "123i 42 67 94 110 118 123 140 159 171 199 202 228 239 250 309 313 346 374 420 466 534 535 567 607 666 703 786 836 848 876 883 887 919 922 925 931 974 986 988 994 1000 1045 1123 1134 1148 1155 1176 1177 1188 1207 1213 1339 1359 1359 1384 1420 1431 1437 1448 2720 2781 2856 2887 2891 2906 2909 2911 2920 2926 2934 2958 2965 2972 2981", "structure_Å": "Al1 0.00 0.00 2.47; C2 0.87 0.81 4.07; H3 0.11 1.44 4.57; H4 1.07 -0.02 4.77; C5 2.16 1.61 3.83; H6 1.99 2.46 3.14; H7 2.58 2.03 4.76; H8 2.94 0.99 3.37; C9 -1.95 2.95 1.84; H10 -3.04 3.21 2.02; H11 -2.03 1.88 2.15; C12 -1.09 3.75 2.81; H13 -1.40 3.61 3.86; H14 -0.03 3.47 2.74; H15 -1.14 4.83 2.60; C16 -3.86 -1.98 1.88; H17 -4.53 -2.10 2.74; C18 -3.05 -0.65 1.98; H19 -3.61 0.12 2.54; C20 -1.71 -1.03 2.64; H21 -1.89 -1.19 3.73; C22 -1.42 -2.38 1.96; H23 -0.66 -3.00 2.48; C24 -2.79 -3.12 1.87; H25 -2.94 -3.80 2.73; Al(s) 1.14 -0.02 0.13; Al(s) -2.75 3.91 0.00; Al(s) -0.90 2.05 0.01; Al(s) -4.89 -2.10 0.11; Al(s) -2.89 -0.08 0.02; Al(s) -0.84 -2.10 0.03; Al(s) -2.85 -4.13 0.10"}}, "notes": ["Whatever has over nine atoms other than H is in a wider cell than the rest. Each energy is taken against its own cell's clean slab.", "No barrier was sought between the gas and its adsorbed state."], "doubts": ["Some of these results are doubtful; see the notes after them."], "notes_on_the_results": {"doubts": ["Al(C2H5)2(Cp)* has a ring that lies on the slab, and holds its Al by only one carbon, so it's well on the way to splitting.", "Al(C2H5)(Cp)* has a ring that lies on the slab, and holds its Al by only one carbon, so it's well on the way to splitting."]}, "run_times": ["a search for a fragment's poses with the learned potential PET-MAD (151 atoms): 2,177 s on 16 vCPUs (Intel Xeon).", "a search for a step's saddles with the learned potential PET-MAD (151 atoms): 2,649 s on 16 vCPUs (AMD EPYC).", "rev-vdW-DF2 search for a saddle and its ends in our DFT code, with the learned potential PET-MAD choosing the steps (151 atoms): 8,374 s on 16 vCPUs (Intel Xeon).", "rev-vdW-DF2 relaxation of a slab in our DFT code (126 atoms): 69 s on 16 vCPUs (Intel Xeon).", "rev-vdW-DF2 single point on a slab in our DFT code, with a search for lower electronic states, 2 runs (126 atoms): 41 to 721 s each on 16 vCPUs (AMD EPYC).", "r²SCAN+rVV10 single point on a slab in our DFT code, with a search for lower electronic states, 2 runs (126 to 151 atoms): 311 to 561 s each on 16 vCPUs (AMD EPYC, Intel Xeon).", "optB88-vdW single point on a slab in our DFT code, with a search for lower electronic states, 2 runs (126 to 151 atoms): 101 to 259 s each on 16 vCPUs (AMD EPYC, Intel Xeon).", "RPBE single point on a slab in our DFT code, with a search for lower electronic states, 2 runs (126 to 151 atoms): 157 to 196 s each on 16 vCPUs (Intel Xeon).", "searches for saddles and their ends with a learned potential, and not DFT (151 atoms): 44 s on one shared H100.", "a run of our DFT code that needed more memory (151 atoms): 1,274 s on 16 vCPUs (Intel Xeon).", "rev-vdW-DF2 single point on a slab in our DFT code, with a search for lower electronic states (151 atoms): 1,171 s on 32 vCPUs (Intel Xeon).", "rev-vdW-DF2 force constants of an adsorbate by finite differences in our DFT code, 5 runs (151 atoms): 929 to 2,503 s each on 16 vCPUs (AMD EPYC, Intel Xeon)."]}